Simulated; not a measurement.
{"formula": "CaPdF5", "space_group": "C2/c", "property": "infrared spectrum", "method": {"name": "r²SCAN, from the harmonic vibrations at Γ and the Born charges, with those charges from Berry phases, and with the electronic permittivity in HSE06", "program": "dft", "known_error": "In our tests of r²SCAN on 200 measured infrared and Raman lines of 41 crystals, half of the frequencies were within 1.6% and nine in ten within 7%, soft ones worst, but no intensity was compared with a measurement; none of those tests was on a magnet."}, "notes": ["In our tests HSE06's electronic permittivity was 5% below the measured one in MnO, and 7 to 25% below PBEsol+U's in four oxides.", "By symmetry, the optical modes are 8Ag + 10Bg, seen in Raman spectra alone; and 10Au + 11Bu, seen in infrared spectra alone.", "Only a few kinds of bond are examined in naming a mode's motion, so it may also stretch others.", "The lines are at their harmonic, transverse frequencies. Stability away from Γ wasn't calculated. Intensities are areas, averaged over directions and for a mole of the formula as it's written. A relative one has the largest as 100, and is null where symmetry forbids the line. Brackets give the direction of the field that is absorbed. Only the main shares of the kinetic energy are given.", "The remaining notes are on the crystal's structure and ground state.", "r²SCAN can choose the wrong magnetic order, or give one to a crystal that really has none."], "caution": "Some of these results are doubtful; see the notes after them.", "structure": {"cell": {"a": 9.207, "b": 6.43, "c": 8.121, "beta": 116.32}, "sites": [["Ca", "4e", 0, 0.4574, 0.25], ["Pd", "4a", 0, 0, 0], ["F", "4e", 0, 0.0972, 0.25], ["F", "8f", 0.0082, 0.3055, 0.972], ["F", "8f", 0.2338, 0.0145, 0.6202]], "relaxed_in": "r²SCAN", "starting_structure": "a guess, made by putting other elements into another crystal's structure, and relaxing or resizing it with learned potentials"}, "values": {"infrared_active_lines": 21, "strongest_line_cm-1": 568, "its_intensity_km_per_mol": 654, "total_intensity_km_per_mol": 2147, "highest_polar_longitudinal_frequency_cm-1": 679, "lines": [{"frequency_cm-1": 22, "symmetry": "Bg", "relative_intensity": null, "raman_active": true, "kinetic_energy": "F 100%"}, {"frequency_cm-1": 32, "symmetry": "Bg", "relative_intensity": null, "raman_active": true, "kinetic_energy": "F 100%"}, {"frequency_cm-1": 51, "symmetry": "Ag", "relative_intensity": null, "raman_active": true, "kinetic_energy": "F 100%"}, {"frequency_cm-1": 90, "symmetry": "Bu (⊥ b)", "relative_intensity": 0, "raman_active": false, "kinetic_energy": "F 50%, Pd 50%"}, {"frequency_cm-1": 110, "symmetry": "Ag", "relative_intensity": null, "raman_active": true, "kinetic_energy": "F 100%"}, {"frequency_cm-1": 127, "symmetry": "Au (∥ b)", "relative_intensity": 0, "raman_active": false, "kinetic_energy": "F 56%, Pd 42%"}, {"frequency_cm-1": 134, "symmetry": "Bu (⊥ b)", "relative_intensity": 12, "raman_active": false, "kinetic_energy": "Ca 67%, F 24%"}, {"frequency_cm-1": 154, "symmetry": "Au (∥ b)", "relative_intensity": 0, "raman_active": false, "kinetic_energy": "F 57%, Pd 42%"}, {"frequency_cm-1": 164, "symmetry": "Ag", "relative_intensity": null, "raman_active": true, "kinetic_energy": "Ca 62%, F 38%"}, {"frequency_cm-1": 169, "symmetry": "Bg", "relative_intensity": null, "raman_active": true, "kinetic_energy": "F 79%, Ca 21%"}, {"frequency_cm-1": 181, "symmetry": "Au (∥ b)", "relative_intensity": 9, "raman_active": false, "kinetic_energy": "F 68%, Ca 30%"}, {"frequency_cm-1": 182, "symmetry": "Bg", "relative_intensity": null, "raman_active": true, "kinetic_energy": "F 88%"}, {"frequency_cm-1": 184, "symmetry": "Bu (⊥ b)", "relative_intensity": 0, "raman_active": false, "kinetic_energy": "F 97%"}, {"frequency_cm-1": 186, "symmetry": "Ag", "relative_intensity": null, "raman_active": true, "kinetic_energy": "F 92%"}, {"frequency_cm-1": 203, "symmetry": "Ag", "relative_intensity": null, "raman_active": true, "kinetic_energy": "F 91%"}, {"frequency_cm-1": 212, "symmetry": "Bu (⊥ b)", "relative_intensity": 1, "raman_active": false, "kinetic_energy": "F 75%"}, {"frequency_cm-1": 217, "symmetry": "Au (∥ b)", "relative_intensity": 0, "raman_active": false, "kinetic_energy": "F 90%"}, {"frequency_cm-1": 218, "symmetry": "Bg", "relative_intensity": null, "raman_active": true, "kinetic_energy": "F 95%"}, {"frequency_cm-1": 225, "symmetry": "Bu (⊥ b)", "relative_intensity": 4, "raman_active": false, "kinetic_energy": "F 80%, Pd 16%"}, {"frequency_cm-1": 229, "symmetry": "Bg", "relative_intensity": null, "raman_active": true, "kinetic_energy": "Ca 69%, F 31%"}, {"frequency_cm-1": 235, "symmetry": "Au (∥ b)", "relative_intensity": 0, "raman_active": false, "kinetic_energy": "F 64%, Pd 35%"}, {"frequency_cm-1": 240, "symmetry": "Bu (⊥ b)", "relative_intensity": 9, "raman_active": false, "kinetic_energy": "F 80%"}, {"frequency_cm-1": 245, "symmetry": "Bg", "relative_intensity": null, "raman_active": true, "kinetic_energy": "Ca 84%, F 16%"}, {"frequency_cm-1": 256, "symmetry": "Au (∥ b)", "relative_intensity": 0, "raman_active": false, "kinetic_energy": "F 67%, Pd 30%"}, {"frequency_cm-1": 264, "symmetry": "Au (∥ b)", "relative_intensity": 31, "raman_active": false, "kinetic_energy": "F 52%, Ca 45%"}, {"frequency_cm-1": 278, "symmetry": "Bu (⊥ b)", "relative_intensity": 24, "raman_active": false, "kinetic_energy": "F 70%, Pd 23%"}, {"frequency_cm-1": 286, "symmetry": "Bu (⊥ b)", "relative_intensity": 16, "raman_active": false, "kinetic_energy": "Ca 59%, Pd 28%"}, {"frequency_cm-1": 292, "symmetry": "Ag", "relative_intensity": null, "raman_active": true, "kinetic_energy": "F 80%, Ca 20%"}, {"frequency_cm-1": 336, "symmetry": "Au (∥ b)", "relative_intensity": 2, "raman_active": false, "kinetic_energy": "F 55%, Pd 43%"}, {"frequency_cm-1": 357, "symmetry": "Bg", "relative_intensity": null, "raman_active": true, "kinetic_energy": "F 97%", "motion": "stretches Pd–F"}, {"frequency_cm-1": 425, "symmetry": "Ag", "relative_intensity": null, "raman_active": true, "kinetic_energy": "F 100%", "motion": "stretches Pd–F"}, {"frequency_cm-1": 449, "symmetry": "Bg", "relative_intensity": null, "raman_active": true, "kinetic_energy": "F 99%", "motion": "stretches Pd–F"}, {"frequency_cm-1": 463, "symmetry": "Bu (⊥ b)", "relative_intensity": 55, "raman_active": false, "kinetic_energy": "F 85%, Pd 15%", "motion": "stretches Pd–F"}, {"frequency_cm-1": 491, "symmetry": "Au (∥ b)", "relative_intensity": 60, "raman_active": false, "kinetic_energy": "F 72%, Pd 28%", "motion": "stretches Pd–F"}, {"frequency_cm-1": 495, "symmetry": "Bu (⊥ b)", "relative_intensity": 0, "raman_active": false, "kinetic_energy": "F 73%, Pd 26%", "motion": "stretches Pd–F"}, {"frequency_cm-1": 566, "symmetry": "Bg", "relative_intensity": null, "raman_active": true, "kinetic_energy": "F 96%", "motion": "stretches Pd–F"}, {"frequency_cm-1": 568, "symmetry": "Bu (⊥ b)", "relative_intensity": 100, "raman_active": false, "kinetic_energy": "F 76%, Pd 23%", "motion": "stretches Pd–F"}, {"frequency_cm-1": 585, "symmetry": "Ag", "relative_intensity": null, "raman_active": true, "kinetic_energy": "F 100%", "motion": "stretches Pd–F"}, {"frequency_cm-1": 597, "symmetry": "Au (∥ b)", "relative_intensity": 1, "raman_active": false, "kinetic_energy": "F 79%, Pd 21%", "motion": "stretches Pd–F"}]}, "ground_state": {"method": "r²SCAN", "program": "dft", "energy_above_hull_meV_per_atom": 23, "magnetic_order": "antiferromagnetic"}, "notes_on_the_results": {"notes": ["The Born charges, as means over directions and each element's atoms, are 2.68 for Ca, 2.87 for Pd and −1.11 for F. A line's dipole needn't follow from the mean Born charges, since their principal values run from −2.36 to −0.40 for F.", "The lowest vibration at Γ, at 22 cm⁻¹, is too near zero to tell whether the crystal would distort.", "The remaining notes are on the crystal's structure and ground state.", "Without a U, the gap in r²SCAN of a compound with moments on an open d shell can be several times too narrow."]}, "run_times": {"this_property": ["r²SCAN finite-difference Γ-point phonons with their ground state (14 atoms, 120 k-points, spin-polarised): 8.3 min on 16 vCPUs (AMD EPYC).", "r²SCAN single point with Berry-phase polarisation, 22 runs (14 atoms, 7×7×7 k-mesh, spin-polarised): 34 to 59 s each on 16 vCPUs (AMD EPYC), summing to 18 min.", "HSE06 single point (14 atoms, 45 k-points, spin-polarised): 42 s on 16 vCPUs (AMD EPYC).", "HSE06 DFPT permittivity and Born charges with their ground state (14 atoms, 45 k-points, further k-points of its own for the field's response, spin-polarised): 6.7 min on 32 vCPUs (AMD EPYC).", "Together these used 11 vCPU-hours."]}}